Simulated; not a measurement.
{"formula": "K3TlBr6", "space_group": "P2_1/c", "property": "relaxed structure and formation energy", "method": {"name": "r²SCAN+rVV10", "program": "dft"}, "notes": ["The values with spin–orbit coupling rest on a further run, with no atom moved. All the others leave it out.", "The hull is built from a list of measured and predicted phases of these elements, in the same method. Most of those were relaxed by a learned potential and then loosely by DFT, which in a few left the potential's cell as it was.", "Without spin–orbit coupling, which lowers free atoms of Tl, Pb, Bi and Po, the cohesive energy is too high.", "A label such as K1 counts that element's sites, in the structure's order.", "The formation energy is relative to bcc K, hcp Tl and solid Br₂.", "The gap of a halide in r²SCAN+rVV10 is typically 25 to 35% too narrow, by our tests."], "caution": "Some of these results are doubtful; see the notes after them.", "values": {"formation_energy_eV_per_atom": -1.431, "energy_above_hull_meV_per_atom": 4, "cohesive_energy_eV_per_atom": 2.83, "band_gap_eV": 2.21, "gap_is_direct": false, "least_direct_gap_eV": 2.27, "density_g_per_cm3": 3.91, "volume_Å3_per_atom": 34.06, "magnetic_order": "none", "formation_energy_with_spin_orbit_eV_per_atom": -1.422, "band_gap_with_spin_orbit_eV": 2.15, "least_direct_gap_with_spin_orbit_eV": 2.18, "dimensions_of_bonding": 3, "is_polar": false, "nearest_neighbours_Å": {"Tl–Br": 2.74, "K–Br": 3.17}, "neighbours": {"K1": "6 Br (2 at 3.17, 2 at 3.19 and 2 at 3.20 Å) [KBr₆ octahedron, angles 85 to 95°]", "K2": "8 Br at 3.24 to 3.98 Å [1 more Br at 4.64 Å]", "Tl": "6 Br (2 at 2.74, 2 at 2.76 and 2 at 2.79 Å) [TlBr₆ octahedron]", "Br1": "1 Tl at 2.76 Å and 4 K at 3.19 to 3.78 Å", "Br2": "1 Tl at 2.79 Å and 4 K (3 at 3.20 to 3.44 and 1 at 3.98 Å)", "Br3": "1 Tl at 2.74 Å and 3 K (1 at 3.17, 1 at 3.24 and 1 at 3.25 Å)"}, "lowest_mixture_of_other_formulas": [{"formula": "KTlBr4", "space_group": "Pnna", "share_of_atoms": 0.6, "formation_energy_eV_per_atom": -1.072, "structure_is_from": "the Materials Project"}, {"formula": "KBr", "space_group": "Fm-3m", "share_of_atoms": 0.4, "formation_energy_eV_per_atom": -1.979, "structure_is_from": "the Materials Project"}], "energy_above_that_mixture_meV_per_atom": 4}, "structure": {"cell": {"a": 7.476, "b": 8.321, "c": 13.072, "beta": 123.1}, "sites": [["K", "2a", 0, 0, 0], ["K", "4e", 0.2073, 0.0967, 0.7488], ["Tl", "2d", 0.5, 0, 0.5], ["Br", "4e", 0.1378, 0.1664, 0.4432], ["Br", "4e", 0.2745, 0.7108, 0.4288], ["Br", "4e", 0.4067, 0.05, 0.2682]], "relaxed_in": "r²SCAN+rVV10", "before_relaxation": {"source": "a calculated one from the Alexandria database", "space_group": "P2_1/c", "cell": {"a": 7.881, "b": 8.438, "c": 13.487, "beta": 123.86}, "sites": [["K", "2a", 0, 0, 0], ["K", "4e", 0.2088, 0.0806, 0.7407], ["Tl", "2d", 0.5, 0, 0.5], ["Br", "4e", 0.1575, 0.1771, 0.4443], ["Br", "4e", 0.255, 0.7222, 0.4207], ["Br", "4e", 0.4075, 0.0588, 0.2712]]}}, "notes_on_the_results": {"notes": ["DFT reaches this structure both by itself and after a learned potential has taken the relaxation's first steps. No distortion of lower symmetry was looked for, except any that an order of spins or orbitals brings, so the crystal may be unstable against one.", "Learned potentials relaxed some other structures of this formula and put them higher, and DFT didn't calculate them, so one may still be lower.", "No moments survive from a start with parallel spins.", "The band gap is indirect, from the zone-boundary point k = (0.5, 0, 0) to Γ. The least direct gap lies at Γ. Here k is in the reciprocal axes of the conventional cell."], "on_the_method": {"known_error": "On compounds with a large volume per atom in our tests, it missed measured formation enthalpies by 0.06 eV per atom and volumes by 1.7% on average. Its competing phases and elements may have used any of our builds. Put on one zero, their energies agreed within 0.13 meV per atom in nine of ten, but about one magnetic run in fifty ended in another state."}}, "run_times": {"relaxation_and_ground_state": ["The learned potential PET-MAD, first guess at the structure, which DFT may not use (20 atoms): 16 s on 4 vCPUs (AMD EPYC).", "r²SCAN+rVV10 single point, 3 runs (20 atoms): from 7 s to 8 s (both of those: 18 k-points, spin-polarised) on 16 vCPUs (AMD EPYC), summing to 22 s.", "r²SCAN+rVV10 single point (20 atoms, 12 k-points): 12 s on 4 vCPUs (Intel Xeon).", "r²SCAN+rVV10 relaxation, 2 runs (20 atoms): 7 s (8 k-points, 5 steps) and 11 s (18 k-points, 8 steps) on 16 vCPUs (AMD EPYC).", "r²SCAN+rVV10 single point with band energies, 2 runs (20 atoms, 18 k-points): 7 s (bands at 29 k-points) and 17 s (bands at 69 k-points) on 16 vCPUs (AMD EPYC).", "r²SCAN+rVV10+SOC single point with band energies (20 atoms, 12 k-points, bands at 13 k-points): 14 s on 16 vCPUs (AMD EPYC).", "Together these used 23 vCPU-minutes."]}}